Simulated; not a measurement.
{"formula": "La2S3", "space_group": "Pnma", "property": "relaxed structure and ground state", "method": {"name": "r²SCAN+D3", "program": "dft", "in_general": "The crystal is relaxed with density functional theory in a plane-wave PAW code, using r²SCAN+D3, with spin. That is r²SCAN, a meta-GGA functional, with the D3(BJ) correction for dispersion forces. DFT starts from a learned potential's guess (PET-MAD or PET-OMat) where that lies near the starting structure, and from the starting structure too where the guess goes far. A few collinear magnetic orders are tried wherever a moment survives, and the relaxation keeps the starting symmetry unless such an order lowers it. All this is at 0 K, for perfectly ordered crystals, without zero-point energy, spin–orbit coupling or a Hubbard U. D3 adds an attraction between pairs of atoms, whose strength goes by their elements and their numbers of neighbours. It is used with Becke–Johnson damping and without its three-body term. D4 has one, but its pair terms differ too, since they depend on charges and have other fitted numbers. In the binding between layers, chains or molecules, that difference outweighed the triples in about half of 38 crystals that we compared. For some elements the pairs' strength can change abruptly with the number of neighbours, which put steps of up to 75 meV per atom in the energies of their measured crystals as we scaled the cells. Such steps turned up with Cr, Mn, Fe, Co, Ni, Ge, Mo, Tc, Ru, Pd, In, Sn, W, Re, Tl and Pb, though seldom with some of them."}, "values": {"volume_Å3_per_atom": 24.87, "density_g_per_cm3": 4.99, "formation_energy_eV_per_atom": -2.551, "band_gap_eV": 1.31, "least_direct_gap_eV": 1.31, "magnetic_order": "none"}, "structure": {"cell": {"a": 7.58, "b": 4.146, "c": 15.828}, "sites": [["La", "4c", 0.145, 0.25, 0.2045], ["La", "4c", 0.2645, 0.25, 0.9558], ["S", "4c", 0.0106, 0.25, 0.3904], ["S", "4c", 0.1463, 0.25, 0.7802], ["S", "4c", 0.3714, 0.25, 0.5671]], "relaxed_in": "r²SCAN+D3", "starting_structure": "a measured one from the Crystallography Open Database", "before_relaxation": {"space_group": "Pnma", "cell": {"a": 7.66, "b": 4.22, "c": 15.95}, "sites": [["La", "4c", 0.146, 0.25, 0.204], ["La", "4c", 0.265, 0.25, 0.955], ["S", "4c", 0.009, 0.25, 0.391], ["S", "4c", 0.144, 0.25, 0.779], ["S", "4c", 0.371, 0.25, 0.566]]}}, "measured": ["Measured at an unlisted temperature: a = 7.660 Å, b = 4.220 Å and c = 15.950 Å (Materials Research Bulletin 4, 227, 1969; COD 1527122). The relaxed volume is 3.5% smaller. In the measured cell, the relaxed fractional coordinates put every atom within 0.03 Å of its measured place."], "notes_on_the_results": {"notes": ["Relaxed La₂S₃: space group Pnma, 20 atoms in the primitive cell, 24.87 Å³ per atom, 4.99 g/cm³", "Neighbours: La1 has 8 S at 2.87 to 3.15 Å. La2 has 7 S at 2.88 to 3.07 Å. S1 has 5 La at 2.88 to 3.15 Å. S2 has 5 La (2 at 2.87, 1 at 2.92 and 2 at 3.04 Å). S3 has 5 La (2 at 2.91, 1 at 3.00 and 2 at 3.01 Å).", "Formation energy: −2.551 eV per atom, from double hcp La (space group P6_3/mmc) and orthorhombic S₈ (space group Fddd).", "Magnetism: no moments survive from a start with parallel spins.", "Band gap (r²SCAN+D3): 1.31 eV, direct, at Γ."]}, "run_times": {"this_calculation": ["r²SCAN+D3 single point, 2 runs (20 atoms): 20 s (80 k-points) and 62 s (16 k-points, spin-polarised) on 4 vCPUs (AMD EPYC).", "r²SCAN+D3 relaxation (20 atoms, 16 k-points, 5 steps): 21 s on 4 vCPUs (AMD EPYC).", "r²SCAN+D3 single point with band energies (20 atoms, 24 k-points, bands at 44 k-points): 32 s on 16 vCPUs (Intel Xeon).", "r²SCAN+D3 single point with band energies (20 atoms, 24 k-points, bands at 4 k-points): 10 s on 4 vCPUs (AMD EPYC).", "s-dftd3, D3 dispersion energies at several volumes (20 atoms): 1 s on 4 vCPUs (AMD EPYC).", "Together these used 16 vCPU-minutes."]}}